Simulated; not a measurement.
{"formula": "Co2Sb3", "space_group": "R-3c", "property": "Mössbauer parameters", "of": {"nucleus": "121Sb"}, "method": {"name": "r²SCAN", "program": "dft", "known_error": "In our tests its isomer shifts missed 16 measured ones by 0.5 mm/s on average, and its quadrupole couplings missed 83 measured ones of various elements, three of them Sb's, by 10% in the median."}, "notes": ["The parameters are for atoms at rest. Velocities are for the γ ray of 37.13 keV. The coupling is eQVzz, for the ground level's tabulated quadrupole moment Q of −543 mb (Stone, IAEA, INDC(NDS)-0833, 2021).", "The hyperfine field rests on the calculated magnetic order, leaves out its orbital and dipolar parts, and isn't given as a value. At Sb in Pd₂MnSb it was 15% too large (Phys. Rev. C 13, OSTI 7362589).", "The isomer shift is against InSb, from the density at the nucleus by a straight line that is fitted to the measured shifts of 16 sites. In our tests that line put InSb itself at +0.47 mm/s, and not at zero. How well it ranks similar crystals hasn't been tested.", "Spin–orbit coupling is left out, which can move the gradients at and beside Sb. In our tests it moved some heavy elements' by next to nothing, and Bi's in Bi₂Se₃ by over half.", "The gradients are those of the magnetic state, whose order, uneven filling of the orbitals or slight distortion can give a site a gradient or an asymmetry that the structure's symmetry forbids.", "The remaining notes are on the crystal's structure and ground state.", "r²SCAN puts the magnetic metals Cr, Fe and Co too low in energy beside many of their compounds, so one that has been made can seem unstable, most of all where that element is among its competing phases."], "caution": "The crystal's structure or ground state is in some doubt; see the notes after the results.", "structure": {"cell": {"a": 6.489, "c": 15.726}, "sites": [["Co", "12c", 0, 0, 0.1662], ["Sb", "18e", 0.3395, 0, 0.25]], "relaxed_in": "r²SCAN", "starting_structure": "a calculated one from the Open Quantum Materials Database"}, "values": {"sites": {"Sb": {"isomer_shift_mm_per_s": -0.07, "quadrupole_coupling_mm_per_s": -11.32, "Vzz_1e21_V_per_m2": 25.8, "asymmetry": 0.16, "Vzz_axis": "at 87° to its shortest bond (to Co)", "contact_hyperfine_field_T": null}}}, "ground_state": {"method": "r²SCAN", "program": "dft", "energy_above_hull_meV_per_atom": 97, "magnetic_order": "ferromagnetic"}, "notes_on_the_results": {"notes": ["At Sb the calculation gives a contact hyperfine field of +11.0 T, counted as positive along the crystal's net spin moment.", "By Löwdin's projections, Sb's valence shell holds 1.71 s and 3.36 p electrons, of which the p orbital along the axis of Vzz holds 1.00 electrons, and the two across it 1.18 each on average. These counts move charge from anions to cations, so they compare only between sites with like neighbours, and to about 0.03 electron. In our tests an imbalance of under 0.2 electron followed the gradient poorly. In a few test crystals an s electron was worth about −19 mm/s of shift, and a p electron +1.", "The remaining notes are on the crystal's structure and ground state.", "DFT often gives a metal weak moments that the real one lacks, so this one's may not be real."]}, "run_times": {"this_property": ["r²SCAN single point with electric field gradients, 2 runs (10 atoms, spin-polarised): 40 s (1,024 k-points) and 81 s (13×13×13 k-mesh) on 16 vCPUs (AMD EPYC).", "r²SCAN single point (10 atoms, 8×8×8 k-mesh, spin-polarised): 35 s on 16 vCPUs (AMD EPYC).", "Together these used 42 vCPU-minutes."]}}